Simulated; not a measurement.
{"formula": "Li2CeNpF8", "space_group": "I-4", "property": "refractive index and optical absorption", "method": {"name": "r²SCAN+U by independent particles, moved to HSE06's gap, without excitons, local fields, phonons or spin–orbit coupling", "program": "dft", "known_error": "We have no test on magnets, and in our tests on 54 other crystals with direct gaps over 1.2 eV, it missed the refractive index measured below the gap by 3% on average."}, "notes": ["Spin–orbit coupling, which is left out, splits a partly filled f shell, and may change the gap and this spectrum markedly.", "The onsets share the error of HSE06's gap. We have no test on such magnets, and in our tests on four magnetic dioxides of actinides HSE06 missed the measured gap by 0.3 eV on average.", "The remaining notes are on the crystal's structure and ground state.", "A partly filled 5f shell has several states in r²SCAN, and a calculation can end in one that is up to 0.1 eV per atom above the lowest, with another gap and another ranking of the magnetic orders.", "The ground state's moments on neptunium are the spins alone, without the orbital moments that spin–orbit coupling brings. The real moments on neptunium, and their order, may be quite different, or they may vanish.", "r²SCAN puts the filled 5f levels of neptunium too high and the empty ones too low, so the real gap may be much wider than r²SCAN's, as it was by 1.5 to 2 eV in our tests of three dioxides.", "With spin–orbit coupling a gap in r²SCAN+U is usually too narrow, so it needn't be nearer the real one than the gap without.", "r²SCAN+U can choose the wrong magnetic order, or give one to a crystal that really has none."], "caution": "Some of these results are doubtful; see the notes after them.", "structure": {"cell": {"a": 5.292, "c": 11.503}, "sites": [["Li", "2a", 0, 0, 0], ["Li", "2c", 0, 0.5, 0.25], ["Ce", "2b", 0, 0, 0.5], ["Np", "2d", 0, 0.5, 0.75], ["F", "8g", 0.1531, 0.2727, 0.9204], ["F", "8g", 0.1533, 0.7729, 0.33]], "relaxed_in": "r²SCAN+U (U = 1 eV on Ce)", "starting_structure": "a calculated one from the Alexandria database"}, "values": {"refractive_index_at_long_wavelengths": 1.53, "electronic_permittivity": 2.33, "refractive_index_at_589_nm": 1.54, "refractive_index_at_589_nm_by_polarisation": {"across c": 1.53, "along c": 1.56}, "birefringence_at_long_wavelengths": 0.033, "birefringence_at_589_nm": 0.038, "abbe_number": 58, "onset_of_direct_absorption_at_1_per_μm_eV": 3.81, "onset_above_band_gap_eV": 0.02, "onset_of_direct_absorption_at_10_per_μm_eV": 6.39, "direct_absorption_at_589_nm_per_μm": 0, "efficiency_of_an_ideal_solar_cell_0.5_μm_thick_by_direct_absorption_percent": 0.2}, "ground_state": {"method": "r²SCAN+U", "program": "dft", "energy_above_hull_meV_per_atom": 43, "magnetic_order": "antiferromagnetic"}, "notes_on_the_results": {"notes": ["Every transition is moved up by 2.44 eV, which makes the least direct gap 3.81 eV, as in HSE06. The band gap in HSE06 is 3.79 eV, and without phonons nothing is absorbed between the two.", "The transition across r²SCAN+U's least direct gap is forbidden or nearly so: its Kane energy 2|p|²/m is under 0.01 eV. No transition at that point up to 3.0 eV higher has a mean Kane energy of 1 eV.", "The polarisations' onsets lie close together: their spread, from where one reaches 1 per μm to where all do, is 0.04 eV.", "Up to 11 eV, the mean ε₂, smoothed by 0.1 eV, has peaks of 0.19 at 4.7 eV, 0.61 at 6.5 eV, 0.43 at 9.2 eV and 0.80 at 10.2 eV.", "The shift exceeds the gap that it corrects, so the strength of the absorption near the edge is uncertain. Where that absorption is strong, the index is uncertain too, even at long wavelengths. In a magnet one shift for all transitions is crude, and those within an ion's own shell, which colour many such crystals, are missing. Its magnetic order, with its orbitals, has less symmetry than the given structure, and so adds to any difference between polarisations. Domains, or warmth, would average that part out. With Np, spin–orbit coupling could lower the edge by anything from almost nothing to about 1.2 eV, and no value from this spectrum is corrected for that. If p, d or f levels of Np form a band edge, spin–orbit coupling mixes them, which can brighten a weak or forbidden transition, though not one that parity forbids. r²SCAN+U misplaces the f levels of Ce and Np, so the transitions from or to them are unreliable.", "The order of its spins splits polarisations that the given structure makes alike, so the spread of the onsets is unsure, and the birefringence may owe something to that order.", "The remaining notes are on the crystal's structure and ground state.", "In its magnetic order, a distortion strains the crystal by up to 0.6% and shifts atoms by up to 0.03 Å, which is averaged out in the structure that is given."]}, "run_times": {"this_property": ["HSE06 single point with band energies, 2 runs (24 atoms, 24 k-points, bands at 4 k-points, spin-polarised): 7.2 to 13 min each on 16 vCPUs.", "PBEsol+U single point, 2 runs (24 atoms, 12 k-points, spin-polarised): 85 s to 7.1 min each on 4 vCPUs (Intel Xeon).", "PBEsol+U search for the lowest filling of the orbitals (24 atoms, 12 k-points, spin-polarised, light settings): 6.3 min on 4 vCPUs (Intel Xeon).", "r²SCAN+U single point with independent-particle optics, 2 runs (24 atoms, 140 k-points, spin-polarised): 7.2 min (1 k-point for the optics, 79 empty bands) and 27 min (118 empty bands, k·p interpolation between the k-points) on 16 vCPUs.", "Together these used 15 vCPU-hours."]}}